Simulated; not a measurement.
{"formula": "Sc3In3TiS8", "space_group": "R-3m", "property": "phonon spectrum", "method": {"name": "harmonic phonons by finite displacements in r²SCAN", "program": "Our DFT code for the forces and phonopy 4.13 for the interpolation, with our own scripts for the force constants and sums", "known_error": "In our tests of r²SCAN, 11 of 136 crystals with a measured structure had an imaginary mode, and in 7 crystals whose lowest mode was at 20i to 73i cm⁻¹, VASP's lay within 9 cm⁻¹ of it."}, "notes": ["The force constants are from frozen waves at 4 distinct wavevectors, on a superlattice that is at least 14 Å across. The softest waves were calculated again with more k-points.", "The electrons are smeared by 0.15 eV, which weakens any anomaly that comes from the Fermi surface.", "The zone's boundary is listed only where a wave doubles the cell.", "In a metal an imaginary mode can depend on the functional: in our test on a compound without moments, one of about 70i cm⁻¹ in r²SCAN was a real 75 in PBEsol.", "The k-points can move a metal's low modes far: in our tests a denser mesh raised one by half in one metal, and made a large imaginary one real in another.", "The dispersion's lines are in the reciprocal axes of the conventional cell, and run from Γ up to the wave that doubles the primitive cell. A point with * is interpolated, which is least sure for the lowest branches, and can make a real mode imaginary.", "A negative frequency is an imaginary one.", "Wavevectors q are in the reciprocal axes of the conventional cell."], "caution": "Some of these results are doubtful; see the notes after them.", "values": {"has_imaginary_modes": true, "most_imaginary_frequency_cm-1": -18, "most_imaginary_at": "Γ", "highest_frequency_cm-1": 371, "optical_frequencies_at_gamma_cm-1": [-18, -18, 25, 46, 46, 58, 58, 59, 65, 119, 119, 132, 139, 141, 141, 178, 178, 178, 203, 203, 212, 212, 217, 219, 222, 222, 232, 232, 236, 242, 242, 245, 265, 265, 286, 293, 293, 296, 296, 300, 301, 338], "frequencies_at_zone_boundary_cm-1": {"q = (1/2, 0, 1/2)": [-12, 29, 32, 37, 48, 53, 54, 64, 67, 95, 97, 106, 109, 129, 132, 140, 161, 164, 166, 184, 198, 201, 204, 206, 214, 219, 223, 224, 232, 241, 242, 248, 252, 256, 267, 272, 272, 279, 282, 284, 293, 296, 306, 335, 340], "q = (0, 1/2, 1)": [-12, 28, 29, 32, 45, 46, 48, 53, 68, 90, 93, 94, 98, 121, 127, 140, 157, 161, 166, 187, 195, 197, 213, 221, 222, 226, 226, 226, 236, 242, 248, 249, 253, 263, 270, 273, 273, 274, 275, 282, 296, 299, 302, 317, 321], "q = (0, 0, 3/2)": [16, 16, 27, 37, 37, 45, 45, 66, 66, 74, 82, 96, 128, 128, 137, 140, 144, 144, 178, 178, 182, 197, 197, 199, 207, 207, 207, 213, 213, 219, 219, 225, 246, 246, 248, 273, 273, 288, 296, 296, 301, 318, 318, 328, 371]}, "dispersion_cm-1": {"(ζ, 0, 0)": {"ζ = 0": [-18, -18, 0, 0, 0, 25, 46, 46, 58, 58, 59, 65, 119, 119, 132, 139, 141, 141, 178, 178, 178, 203, 203, 212, 212, 217, 219, 222, 222, 232, 232, 236, 242, 242, 245, 265, 265, 286, 293, 293, 296, 296, 300, 301, 338], "ζ = 3/4*": [-12, 18, 30, 39, 43, 58, 63, 63, 64, 69, 84, 94, 121, 124, 131, 134, 153, 153, 181, 181, 196, 200, 200, 205, 213, 216, 218, 219, 225, 230, 232, 238, 244, 246, 264, 267, 270, 283, 284, 286, 294, 307, 314, 338, 345], "ζ = 3/2": [-12, 28, 29, 32, 45, 46, 48, 53, 68, 90, 93, 94, 98, 121, 127, 140, 157, 161, 166, 187, 195, 197, 213, 221, 222, 226, 226, 226, 236, 242, 248, 249, 253, 263, 270, 273, 273, 274, 275, 282, 296, 299, 302, 317, 321]}, "(ζ, ζ, 0)": {"ζ = 0": [-18, -18, 0, 0, 0, 25, 46, 46, 58, 58, 59, 65, 119, 119, 132, 139, 141, 141, 178, 178, 178, 203, 203, 212, 212, 217, 219, 222, 222, 232, 232, 236, 242, 242, 245, 265, 265, 286, 293, 293, 296, 296, 300, 301, 338], "ζ = 1/3*": [5, 27, 32, 41, 41, 49, 50, 61, 66, 100, 100, 106, 113, 116, 118, 141, 159, 160, 178, 195, 196, 208, 208, 217, 218, 221, 224, 226, 228, 235, 246, 247, 258, 261, 268, 272, 277, 278, 282, 283, 290, 296, 313, 324, 324], "ζ = 1/2": [-12, 28, 29, 32, 45, 46, 48, 53, 68, 90, 93, 94, 98, 121, 127, 140, 157, 161, 166, 187, 195, 197, 213, 221, 222, 226, 226, 226, 236, 242, 248, 249, 253, 263, 270, 273, 273, 274, 275, 282, 296, 299, 302, 317, 321]}, "(0, 0, ζ)": {"ζ = 0": [-18, -18, 0, 0, 0, 25, 46, 46, 58, 58, 59, 65, 119, 119, 132, 139, 141, 141, 178, 178, 178, 203, 203, 212, 212, 217, 219, 222, 222, 232, 232, 236, 242, 242, 245, 265, 265, 286, 293, 293, 296, 296, 300, 301, 338], "ζ = 3/4*": [-3, -3, 25, 25, 26, 46, 46, 56, 62, 62, 69, 85, 124, 124, 134, 140, 142, 142, 178, 178, 180, 202, 202, 210, 210, 211, 213, 215, 215, 223, 224, 224, 244, 244, 248, 270, 270, 284, 295, 295, 300, 307, 307, 317, 357], "ζ = 3/2": [16, 16, 27, 37, 37, 45, 45, 66, 66, 74, 82, 96, 128, 128, 137, 140, 144, 144, 178, 178, 182, 197, 197, 199, 207, 207, 207, 213, 213, 219, 219, 225, 246, 246, 248, 273, 273, 288, 296, 296, 301, 318, 318, 328, 371]}}, "density_of_states": {"bin_width_cm-1": 20, "percent_of_modes": [2, 6, 7, 6, 3, 4, 6, 3, 3, 7, 10, 10, 8, 10, 7, 4, 4, 1, 0], "percent_imaginary": 2.0}, "mean_frequency_cm-1": null, "zero_point_energy_meV_per_atom": null, "vibrational_entropy_J_per_K_mol_atoms": null, "isochoric_heat_capacity_J_per_K_mol_atoms": null}, "structure": {"cell": {"a": 7.357, "c": 22.138}, "sites": [["Sc", "9d", 0.5, 0, 0.5], ["In", "9e", 0.5, 0, 0], ["Ti", "3b", 0, 0, 0.5], ["S", "6c", 0, 0, 0.2313], ["S", "18h", 0.1592, 0.8408, 0.5638]], "relaxed_in": "r²SCAN", "starting_structure": "a calculated one from the Alexandria database"}, "ground_state": {"method": "r²SCAN", "program": "our DFT code", "energy_above_hull_meV_per_atom": 56, "magnetic_order": "none"}, "notes_on_the_results": {"notes": ["There are imaginary modes at 3 of the 4 wavevectors that were calculated. The lowest calculated mode is 18i cm⁻¹ at Γ. It has 99% of its kinetic energy on In, and moves the atoms mostly along c. In moves furthest. So the crystal, as calculated, would probably distort at 0 K, unless zero-point motion prevents it. Heat can make such a structure stable, which harmonic phonons can't show.", "The sums over the modes don't count as values, since they need every mode to be real. With every imaginary mode, which is 2.0% of all, taken as a real one of the same size, the sums over the zone give a mean frequency of 181 cm⁻¹, a zero-point energy of 33.7 meV per atom, and at 298 K an entropy of 35.2 and a heat capacity of 23.1 J/(K·mol of atoms).", "It's calculated as a metal, without LO–TO splitting, so if the real crystal has a gap, the top of each band of modes may be too low.", "The remaining notes are on the crystal's structure and ground state.", "The ground state's bands, in r²SCAN, touch or overlap only slightly, and that functional can close a real gap."]}, "run_times": {"this_property": ["Our DFT code, r²SCAN single point (15 atoms, 128 k-points): 20 s on 4 vCPUs (AMD EPYC).", "Our DFT code, r²SCAN single point, 99 runs: from 15 s (15 atoms, 400 k-points) to 3.8 min (30 atoms, 200 k-points) on 16 vCPUs, summing to 2.4 h.", "phonopy, phonon spectrum and thermal properties from given force constants (15 atoms): 2 s on 4 vCPUs (AMD EPYC).", "phonopy, phonon density of states from given force constants (15 atoms): 2 s on 4 vCPUs (AMD EPYC).", "phonopy, phonon dispersion from given force constants (15 atoms): 1 s on 4 vCPUs (AMD EPYC).", "Together these used 38 vCPU-hours."]}}